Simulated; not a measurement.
{"formula": "CuPdTe4", "space_group": "P2/m", "property": "optical response and colour of a metal", "method": {"name": "r²SCAN+rVV10", "program": "dft", "known_error": "In our tests on 21 metals, its reflectance near 633 nm missed the measured one by 4 percentage points in the median, but by 19 to 28 in copper, TiN and AuAl₂, and in an earlier test by 38 in VN."}, "notes": ["The spectrum is that of independent particles, without local fields or spin–orbit coupling. The free electrons' damping isn't calculated, but taken as 0.1 eV. The transitions between bands are smeared by 0.1 eV, and their lifetimes, which would smooth peaks and dips, are left out.", "A reflectance is a flat surface's at normal incidence, and the colour is that of its mirror reflection in daylight. They and ε are means over polarisations. The film is free-standing and has that mean ε, and the sunlight is AM1.5G. The sphere is far smaller than the wavelength, and a value for a range is a mean over photon energy.", "The lowest plasmon is taken as the first energy at which ε₁ rises through zero with an ε₂ under 2, or under 5 if that zero is sharp. The strongest peak of energy loss can lie far higher. Over 8 eV ε₁ often grazes zero, so the plasmon can be many eV wide, and another zero could have counted. Its energy hasn't been tested against measurement."], "caution": "The crystal's structure or ground state is in some doubt; see the notes after the results.", "values": {"unscreened_plasma_energy_of_free_electrons_eV": 4.6, "least_unscreened_plasma_energy_over_polarisations_eV": 2.95, "polarisation_of_plasmon_and_onset": "in the direction in which the crystal conducts best", "lowest_plasmon_eV": 16.62, "interband_onset_eV": null, "reflectance_percent": {"450 nm": 55, "550 nm": 56, "633 nm": 58, "650 nm": 58}, "permittivity_at_633_nm": {"ε1": -6.3, "ε2": 16}, "interband_ε2": {"0.5 eV": 44, "0.75 eV": 46, "1 eV": 40, "1.25 eV": 27, "1.5 eV": 19, "2 eV": 16, "3 eV": 6.3, "5 eV": 5.7}, "plasmonic_quality_−ε1/ε2_at_633_nm": 0.38, "colour_CIELAB": {"L*": 80, "a*": 1, "b*": 2, "C*": 2}, "sunlight_absorbed_by_an_opaque_piece_percent": 39, "daylight_through_a_10_nm_film_percent": 30, "width_of_hyperbolic_range_eV": 0.0, "absorption_of_a_small_sphere_in_water_um2_per_um3": {"400 to 700 nm": 23, "700 to 1350 nm": 5.8}, "mean_interband_ε2_from_800_to_2500_nm": 35}, "structure": {"cell": {"a": 6.439, "b": 4.164, "c": 6.764, "beta": 119.49}, "sites": [["Cu", "1a", 0, 0, 0], ["Pd", "1f", 0, 0.5, 0.5], ["Te", "2m", 0.2379, 0, 0.444], ["Te", "2n", 0.2511, 0.5, 0.9541]], "relaxed_in": "r²SCAN+rVV10", "starting_structure": "a calculated one from the Alexandria database"}, "ground_state": {"method": "r²SCAN+rVV10", "program": "dft", "energy_above_hull_meV_per_atom": 74, "magnetic_order": "none"}, "notes_on_the_results": {"notes": ["The free electrons' plasma energy is 4.60 eV (6.3 along a, 3.9 along b and 2.9 perpendicular to the ab plane). The plasmon is given for light polarised in the direction in which the crystal conducts best. With the transitions between bands, the lowest plasmon lies at 16.62 eV, where that polarisation's ε₁ rises through zero and ε₂, with the free electrons' part, is 0.60.", "Up to 8 eV, the mean ε₂ of the transitions between bands has a local peak of 7.6 at 5.8 eV. For light polarised in the direction in which the crystal conducts best, the ε₂ of the transitions between bands is already over 1 at 0.3 eV, the lowest energy that is looked at, so no onset is given. A clear window, in which it stays under 1 just above the plasmon, is looked for only where the plasmon lies under 5 eV.", "At 633 nm, by axis, ε is −17 + 21i at 11° from a, −3.8 + 11i along b and 1.7 + 17i at 41° from c. Depending on the polarisation, the reflectance runs from 50 to 72%, a contrast of 22 points.", "The absorption of a small sphere of it in water has no strong, clear peak between 0.5 and 5 eV, but rises to 54 μm² per μm³ by 5 eV. The sphere's plasmon needs ε₁ near −3.5 and a small ε₂.", "From 3.18 eV to 6.11 eV, ε₁ is negative for one polarisation and positive for another, and that is the widest of several such stretches. But to count as hyperbolic it has to be larger in size than ε₂ in both, and no such range is 0.05 eV wide. Within that stretch it comes nearest at 5.28 eV, where ε is −4.0 + 4.7i at 17° from a and 5.1 + 6.0i along b.", "The remaining notes are on the crystal's structure and ground state.", "Another structure of this formula, one from Alexandria in space group P2/m too but with its atoms arranged differently, lies 56 meV per atom below the crystal."]}, "run_times": {"this_property": ["r²SCAN+rVV10 single point with independent-particle optics (6 atoms, 384 k-points, 192-point k-mesh for the optics, 101 bands, k·p interpolation between the k-points): 90 s on 4 vCPUs (Intel Xeon)."]}}